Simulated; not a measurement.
{"formula": "Ca2IrSi2", "space_group": "P4/mbm", "property": "orbital make-up of the electronic states", "method": {"name": "r²SCAN, with Löwdin's projections of the states", "program": "our DFT code", "known_error": "In our tests on 61 crystals, our DFT code and VASP agreed within 0.05 eV on a centre and 1 point on a share nine times in ten, but another choice of orbitals often changes a share by 10 to 60% of itself, and typically moves a centre by 0.1 eV, or by 0.3 for an early metal's d and 0.7 for a metal's p."}, "notes": ["Our DFT code projects the states on free atoms' orbitals, made orthogonal by Löwdin's method, and our own script averages over energy, so counts and shares are approximate.", "A shell's centre is the mean energy of the middle 80% of its filled states, over all its element's atoms, and its marks are the means around their 10% and 90% points. Its count includes its share of the bonds, so a formally empty shell has one too.", "Energies are from the Fermi level, and states are counted down to −12 eV, or −17 for Si 3p. A shell may have gaps between its marks, so its centre is a mean and needn't be a level. Weight in a distant band can pull a mark far out, and the centre too.", "Densities of states are of both spins, and are converged to about 5%, except beside narrow peaks and in dips. Those at the Fermi level are averaged over about 0.1 eV, so beside a steep edge they take in its tail.", "The rest of the states lies in shells that aren't named, such as most elements' outer s, or in no orbital, as between the atoms. Most metals' empty p shells aren't projected on, so their neighbours' counts and shares take in part of that weight.", "The empty d shell of Ca is projected on for the shares, and not for the counts.", "The d shell of Ca is wide enough to take in part of the neighbours' states, so its weight at the Fermi level can be too high.", "These states are calculated without spin–orbit coupling, which would split Ir 5d."], "caution": "The crystal's structure or ground state is in some doubt; see the notes after the results.", "values": {"filled_shells": {"Ir 5d": {"electrons_per_atom": 8.3, "centre_eV": -2.41, "lower_mark_eV": -4.2, "upper_mark_eV": -1.2}, "Si 3p": {"electrons_per_atom": 3.4, "centre_eV": -2.59, "lower_mark_eV": -5.5, "upper_mark_eV": -0.6}}, "states_at_the_fermi_level_per_eV_per_atom": 0.31, "mean_states_per_eV_per_atom_in_ranges_from_the_fermi_level": {"−1.5 to 0 eV": 0.57, "−0.3 to 0 eV": 0.34, "0 to 0.3 eV": 0.3, "0 to 1.5 eV": 0.39}, "shares_at_the_fermi_level_percent": {"Si 3p": 32, "Ca 3d": 31, "Ir 5d": 26, "the rest": 11}, "states_at_the_fermi_level_per_eV_per_atom_of_its_element": {"Ca 3d": 0.24, "Ir 5d": 0.41, "Si 3p": 0.25}}, "structure": {"cell": {"a": 6.473, "c": 4.623}, "sites": [["Ca", "4g", 0.179, 0.679, 0], ["Ir", "2b", 0, 0, 0.5], ["Si", "4h", 0.3665, 0.8665, 0.5]], "relaxed_in": "r²SCAN", "starting_structure": "a calculated one from the Alexandria database"}, "ground_state": {"method": "r²SCAN", "program": "our DFT code", "energy_above_hull_meV_per_atom": 102, "magnetic_order": "none"}, "notes_on_the_results": {"notes": ["Within 1.5 eV of the Fermi level the density of states, per eV and atom and averaged over about 0.1 eV, is highest (0.84) at the lower end of that range. Within 1.5 eV of the Fermi level it is lowest (0.26) at the upper end of that range.", "The remaining notes are on the crystal's structure and ground state.", "Another structure of this formula, one from OQMD in space group C2/m, lies 76 meV per atom below the crystal."]}, "run_times": {"this_property": ["Our DFT code, r²SCAN single point with density of states, 2 runs (10 atoms, 288 k-points, 1,400-point k-mesh for the density of states): 12 to 19 s each on 16 vCPUs.", "Of these, the runs added for the analysis of the shells (methods run: r²SCAN) used 3.2 vCPU-minutes.", "Of these, the runs added for the analysis of the Fermi level (methods run: r²SCAN) used 5.1 vCPU-minutes.", "A calculation may also rest on runs that weren't added for it."]}}